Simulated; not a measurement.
{"series": "Guests making the same hops into vacancies of amorphous W₂N, in which only the guest changes", "guest": "P", "host": "amorphous W₂N", "what": "One P atom on a site of W, hopping into a vacancy of that site's element beside it. A real glass needn't diffuse by vacancies, which can close up, above all when it's warm.", "method": "Plane-wave PAW DFT in our DFT code, in neutral cells at the host's own lattice, with a Gaussian smearing of 0.1 eV and no vibrational terms. r²SCAN relaxed the atoms to about 0.025 eV/Å, and ran climbing-image elastic bands to 0.06, at the one k-point (¼, ¼, ¼) and without the program's default test that a top has only one unstable direction. Its energies are single points with a search for lower electronic states, on a shifted 2×2×2 mesh, with a smooth cutoff centred on 510 eV, and are extrapolated to no smearing. PBEsol and RPBE have the same structures, scaled to the host's volume in that functional, with no relaxation or search of their own, so a very low barrier can come out negative. They start from r²SCAN's state, or for a foreign guest from V to Ni afresh, with a moment on it.", "search": "The learned potential PET-MAD-S 1.6 tried 24 random vacancies, each with up to three of its nearest like atoms. 23 stayed open at both ends of a hop with a barrier, and each took its easiest such hop. r²SCAN ran 12 of them for the host's own atom, and these are among those that it confirmed. So they aren't a fair sample of all its sites, and probably favour that atom over a guest. A guest starts from that atom's band. The potential also relaxed three bowed paths for it, and r²SCAN ran the lowest that went another way, if that was about as low. Other neighbours' hops, and the vacancy's way back round the guest, weren't tried.", "definitions": "The substitution energy is that of exchanging a host atom for the guest, with both elements as reservoirs. It and the binding count from any lower state to which the host relaxed once its atom was put back (host_settled_by_eV). A vacancy's formation energy is against its own element too. The binding is positive where the guest makes the vacancy cheaper to form. The barrier is the path's top over its start. The activation over the host's own atom is the guest's barrier, less that atom's on the same hop and less the binding. An element's reference is its crystal, relaxed in each functional: black P, which swells by over 30% in RPBE; body-centred cubic W. A rate is (kT/h) exp(−barrier/kT), with that prefactor assumed, for a guest that is already at the start. It ignores the hop back, and so is no rate of diffusion. Neighbours lie within 0.45 Å of the sum of the two covalent radii. Charges and volumes are Bader's, and are null where the program warned of unstable basins at or beside the guest, and for Be, whose charges proved erratic. Moments are Hirshfeld's, and in a host that is otherwise no magnet a small one on the cell alone may be an artefact. atoms_near lists those within 3.6 Å of the guest, by their x, y and z from it in Å. band is at the one k-point, and gives each image's distance of the guest from its start in Å, and its energy in eV. Of the other bands, an unfinished one was usually stopped as too high, so its top is no saddle, and one to no well ends under 0.05 eV below its top. band's_warnings are the program's own codes. estimated_change_at_a_relaxed_volume_eV comes from the pressures and the bulk modulus, and isn't included in any value.", "lab_check": "This sort of host hasn't been checked. In metallic glasses, changes between guests in the main method's mean activation over the host's own atom missed those in measured activation energies of diffusion by 105% of their size.", "known_errors": "Sites differ, and one guest's barriers in one host scatter by a median 60% of their mean. A missed path leaves a barrier too high. Twice as many bowed paths from another seed moved 48 barriers by a mean of 0.000 eV (0.0% of their mean size). Going from the one k-point to the mesh moved 1309 barriers of voids and vacancies by a mean of 0.05 eV (5% of their mean size), and a 3×3×3 mesh then moved 16 voids' barriers by a mean of 0.02 eV (1% of their mean size). VASP's r²SCAN, on the same structures, differed from 23 barriers by a mean of 0.005 eV (0.5% of their mean size). The test of a top's order left 13 voids' barriers unchanged, 12 of them in metallic glasses. Three more, in trial cells of nitrides, gave no comparison, as the repeat found a lower start. No larger cell was tried.", "the_host": {"cells": "3 periodic cells with no surface, chosen from four or five for a low energy and no strong Bragg peak, though so small a cell can be partly ordered or demixed. Learned potentials quenched them from the melt (PET-MAD-S 1.6 at about 300 K/ps), with springs to keep hot anions from pairing. The learned PET-MAD-S 1.6 annealed each briefly and kept whichever of 520 or more local disturbances, swaps of unlike atoms among them, lowered it, and r²SCAN relaxed it to about zero stress. Such a glass can still settle further, and a deposited film can be more porous, less pure or crystalline.", "atoms_in_a_cell": {"N": 36, "W": 72}, "in_r²SCAN_without_spin": {"density_g_cm3": 16.05, "one_cell's_rough_bulk_modulus_GPa": 280, "states_at_the_Fermi_level_per_eV_and_atom": 0.44, "mean_Bader_charges_e": {"N": -1.51, "W": 0.76}}}, "over_the_hops": {"on_W_sites": {"substitution_energy_eV": {"count": 4, "mean": {"r²SCAN": -0.53, "PBEsol": -0.64, "RPBE": -0.43}, "r²SCAN's_range": [-1.79, 0.39], "r²SCAN's_standard_error": 0.47, "methods'_agreement_beyond_0.05_eV": {"on_each_member's_sign": {"agree": 3, "disagree": 0, "too_close_to_tell": 1}, "on_each_pair's_order": {"agree": 6, "disagree": 0}}}, "binding_to_the_vacancy_eV": {"count": 3, "mean": {"r²SCAN": 0.15, "PBEsol": 0.16, "RPBE": 0.21}, "r²SCAN's_range": [-0.78, 0.77], "r²SCAN's_standard_error": 0.47, "methods'_agreement_beyond_0.05_eV": {"on_each_member's_sign": {"agree": 3, "disagree": 0}, "on_each_pair's_order": {"agree": 3, "disagree": 0}}}, "barrier_eV": {"count": 2, "mean": {"r²SCAN": 1.53, "PBEsol": 1.53, "RPBE": 1.49}, "r²SCAN's_range": [0.16, 2.9], "r²SCAN's_standard_error": 1.37, "methods'_agreement_beyond_0.05_eV": {"on_each_member's_sign": {"agree": 1, "disagree": 0, "too_close_to_tell": 1}, "on_each_pair's_order": {"agree": 1, "disagree": 0}}}, "activation_over_the_host's_own_atom_eV": {"count": 2, "mean": {"r²SCAN": -1.35, "PBEsol": -1.33, "RPBE": -1.3}, "r²SCAN's_range": [-2.08, -0.61], "r²SCAN's_standard_error": 0.74, "methods'_agreement_beyond_0.05_eV": {"on_each_member's_sign": {"agree": 2, "disagree": 0}, "on_each_pair's_order": {"agree": 1, "disagree": 0}}}}}, "hops": [{"hop": 1, "cell": 1, "between_sites_of": "W", "no_barrier": "From both sites the guest relaxed to within 1 Å of one place, so it makes no hop between them.", "substitution_energy_eV": {"r²SCAN": -1.79, "PBEsol": -1.95, "RPBE": -1.66}, "binding_to_the_vacancy_eV": {"r²SCAN": -0.78, "PBEsol": -0.84, "RPBE": -0.7}, "barrier_of_the_host's_own_atom_eV": {"r²SCAN": 1.27, "PBEsol": 1.15, "RPBE": 1.23}, "vacancy's_formation_energy_with_no_guest_eV": {"r²SCAN": 0.19, "PBEsol": 0.34, "RPBE": 0.08}, "in_r²SCAN": {"with_no_vacancy": {"distance_from_the_site_Å": 0.6, "neighbours": {"W": {"count": 9, "shortest_Å": 2.39, "mean_Å": 2.67}}, "charge_e": -0.95, "volume_Å³": 14.5, "moment_μB": 0.0}, "at_the_start": {"neighbours": {"W": {"count": 8, "shortest_Å": 2.44, "mean_Å": 2.7}}, "charge_e": -0.84, "volume_Å³": 16.7, "moment_μB": 0.0, "atoms_near": "W 2.17 0.80 -0.78; W 0.34 -1.76 -1.69; W -0.27 -0.48 2.44; W 0.68 2.10 1.48; N -1.23 1.30 1.98; N -1.15 -0.51 -2.36; W -0.01 2.55 -0.98; W -2.30 1.00 -1.32; W 0.98 -2.54 1.15; W 2.50 -0.42 1.62; W 0.44 0.64 -3.35; N -2.18 -1.34 2.40"}}}, {"hop": 2, "cell": 1, "between_sites_of": "W", "doubts": ["Some of these results are doubtful; see the notes after them."], "barrier_eV": {"r²SCAN": 0.16, "PBEsol": 0.01, "RPBE": 0.12}, "end_over_start_eV": {"r²SCAN": -0.39, "PBEsol": -0.46, "RPBE": -0.36}, "substitution_energy_eV": {"r²SCAN": -0.13, "PBEsol": -0.4, "RPBE": -0.04}, "binding_to_the_vacancy_eV": {"r²SCAN": 0.46, "PBEsol": 0.38, "RPBE": 0.45}, "activation_over_the_host's_own_atom_eV": {"r²SCAN": -2.08, "PBEsol": -1.97, "RPBE": -1.94}, "barrier_of_the_host's_own_atom_eV": {"r²SCAN": 1.78, "PBEsol": 1.6, "RPBE": 1.62}, "vacancy's_formation_energy_with_no_guest_eV": {"r²SCAN": 1.09, "PBEsol": 1.42, "RPBE": 1.06}, "log10_of_the_hop's_rate_per_s": {"100 °C": {"r²SCAN": 10.7, "PBEsol": 12.8, "RPBE": 11.2, "spread": 2.1}, "400 °C": {"r²SCAN": 12.0, "PBEsol": 13.1, "RPBE": 12.2, "spread": 1.1}}, "in_r²SCAN": {"with_no_vacancy": {"distance_from_the_site_Å": 0.4, "neighbours": {"W": {"count": 10, "shortest_Å": 2.45, "mean_Å": 2.73}}, "charge_e": -0.99, "volume_Å³": 15.9, "moment_μB": 0.0}, "at_the_start": {"neighbours": {"W": {"count": 8, "shortest_Å": 2.43, "mean_Å": 2.67}}, "charge_e": -1.02, "volume_Å³": 17.1, "moment_μB": 0.0, "atoms_near": "W -1.96 1.28 0.64; W 2.17 0.11 1.17; W 1.55 -1.21 -1.53; W 0.45 -2.44 0.96; W -0.67 -0.41 2.60; W 0.40 2.07 1.72; W -2.33 -1.49 0.64; W 0.47 1.05 -2.80; N 1.64 2.29 -1.45; W -0.12 3.12 -0.77; W -0.68 -2.97 -1.45; N 2.28 -1.74 1.92; N -1.25 -2.45 2.19"}, "at_the_top": {"neighbours": {"W": {"count": 8, "shortest_Å": 2.44, "mean_Å": 2.73}}, "charge_e": -1.02, "volume_Å³": 18.0, "moment_μB": 0.0, "atoms_near": "W 2.08 -0.75 -1.03; W -1.36 1.79 1.06; W -1.93 -1.12 1.18; W -0.25 -2.42 -0.92; W 0.90 -2.02 1.57; W 0.85 1.61 -2.28; W -0.23 0.12 3.03; W 2.55 0.72 1.67; W -0.67 -0.42 -3.06; N -0.80 -1.94 2.75; W -2.89 -1.59 -1.32; N 2.03 2.77 -0.90"}, "moving_most_across_the_top": "the guest", "at_the_end": {"neighbours": {"W": {"count": 7, "shortest_Å": 2.44, "mean_Å": 2.6}}, "charge_e": -1.02, "volume_Å³": 17.8, "moment_μB": 0.0}, "jump_Å": 1.64, "neighbours_left_behind": 4, "other_atoms_that_moved_over_1_Å": [], "band": [[0.0, 0.0], [0.3, 0.09], [0.6, 0.14], [0.9, 0.17], [1.2, -0.11], [1.6, -0.38], [1.6, -0.37]], "moved_with_spin": false, "rise_in_the_cell's_pressure_from_start_to_top_GPa": -0.56, "estimated_change_at_a_relaxed_volume_eV": {"barrier": -0.03}}, "notes_on_the_results": {"doubts": ["At the end, the guest lies over 1 Å from its place in the hop of the host's own atom."]}}, {"hop": 3, "cell": 2, "between_sites_of": "W", "left_the_site": "With no vacancy beside it, the guest slid 1.2 Å off the site.", "doubts": ["Some of these results are doubtful; see the notes after them."], "barrier_eV": {"r²SCAN": 2.9, "PBEsol": 3.04, "RPBE": 2.87}, "end_over_start_eV": {"r²SCAN": 2.9, "PBEsol": 3.04, "RPBE": 2.87}, "substitution_energy_eV": {"r²SCAN": 0.39, "PBEsol": 0.49, "RPBE": 0.44}, "binding_to_the_vacancy_eV": {"r²SCAN": 0.77, "PBEsol": 0.93, "RPBE": 0.87}, "activation_over_the_host's_own_atom_eV": {"r²SCAN": -0.61, "PBEsol": -0.68, "RPBE": -0.66}, "barrier_of_the_host's_own_atom_eV": {"r²SCAN": 2.74, "PBEsol": 2.79, "RPBE": 2.66}, "vacancy's_formation_energy_with_no_guest_eV": {"PBEsol": 0.62, "RPBE": 0.01}, "log10_of_the_hop's_rate_per_s": {"100 °C": {"r²SCAN": -26.2, "PBEsol": -28.2, "RPBE": -25.8, "spread": 2.4}, "400 °C": {"r²SCAN": -8.5, "PBEsol": -9.6, "RPBE": -8.3, "spread": 1.3}}, "in_r²SCAN": {"with_no_vacancy": {"distance_from_the_site_Å": 1.2, "neighbours": {"W": {"count": 7, "shortest_Å": 2.36, "mean_Å": 2.62}}, "charge_e": -0.91, "volume_Å³": 16.2, "moment_μB": 0.0}, "at_the_start": {"neighbours": {"W": {"count": 7, "shortest_Å": 2.38, "mean_Å": 2.61}}, "charge_e": -1.0, "volume_Å³": 16.6, "moment_μB": 0.0, "atoms_near": "W 1.76 0.55 1.50; N -1.43 -0.32 -1.98; W 0.93 2.11 -0.98; W 1.87 -1.29 -1.08; W -0.70 2.02 1.37; W -1.94 1.38 -1.06; W 0.76 -2.12 1.31; N -1.01 -1.64 2.26; W 0.27 0.57 -3.07; W -2.66 -0.09 1.75; W -0.76 -2.01 -2.56; W -0.25 -0.10 3.33; N 1.36 -3.21 -0.34"}, "at_the_top": {"neighbours": {"N": {"count": 2, "shortest_Å": 1.74, "mean_Å": 1.78}, "W": {"count": 4, "shortest_Å": 2.47, "mean_Å": 2.75}}, "charge_e": 0.92, "volume_Å³": 14.6, "moment_μB": 0.0, "atoms_near": "N -0.91 -1.25 0.79; N 0.10 -0.79 -1.64; W 1.17 -2.11 -0.52; W -0.07 -0.62 2.57; N 1.37 1.90 -1.31; W 1.93 0.21 -2.06; N -2.76 0.84 0.78; W 0.00 2.08 2.25; N -1.79 1.52 -2.03; N 1.63 0.54 2.70; N -0.86 3.07 0.67; W -2.93 -1.13 0.98"}, "moving_most_across_the_top": "the guest", "at_the_end": {"neighbours": {"N": {"count": 2, "shortest_Å": 1.74, "mean_Å": 1.78}, "W": {"count": 4, "shortest_Å": 2.47, "mean_Å": 2.75}}, "charge_e": 0.92, "volume_Å³": 14.6, "moment_μB": 0.0}, "jump_Å": 3.49, "neighbours_left_behind": 7, "other_atoms_that_moved_over_1_Å": [], "band": [[0.0, 0.0], [0.0, 0.01], [0.4, 0.37], [1.0, 1.1], [1.8, 1.04], [2.1, 1.16], [2.4, 2.13], [2.9, 2.3], [3.1, 2.45], [3.4, 2.89], [3.5, 2.99]], "band's_warnings": ["barrier_unreliable"], "other_bands'_tops_eV": ["2.99 (to no well)"], "moved_with_spin": false, "rise_in_the_cell's_pressure_from_start_to_top_GPa": 0.51, "estimated_change_at_a_relaxed_volume_eV": {"barrier": -0.01}}, "notes_on_the_results": {"doubts": ["The end lies under 0.05 eV below the top, on the band or in the single points, so the guest may fall straight back."]}}, {"hop": 4, "cell": 3, "between_sites_of": "W", "no_barrier": "From both sites the guest relaxed to within 1 Å of one place, so it makes no hop between them.", "no_binding": "The guest's places with and without the vacancy are 1.1 Å apart, so the difference between two sites might count as binding.", "substitution_energy_eV": {"r²SCAN": -0.59, "PBEsol": -0.7, "RPBE": -0.45}, "barrier_of_the_host's_own_atom_eV": {"r²SCAN": 0.93, "PBEsol": 0.78, "RPBE": 0.89}, "vacancy's_formation_energy_with_no_guest_eV": {"PBEsol": 1.9, "RPBE": 1.42}, "in_r²SCAN": {"with_no_vacancy": {"distance_from_the_site_Å": 0.3, "neighbours": {"W": {"count": 8, "shortest_Å": 2.47, "mean_Å": 2.63}}, "charge_e": -1.1, "volume_Å³": 16.3, "moment_μB": 0.0}, "at_the_start": {"neighbours": {"W": {"count": 7, "shortest_Å": 2.44, "mean_Å": 2.58}}, "charge_e": -0.98, "volume_Å³": 17.0, "moment_μB": 0.0}}}], "run_times": ["r²SCAN relaxations and elastic bands in our DFT code, for a hop into a vacancy, 4 runs (107 atoms): 28 to 108 s each on one H200.", "searches for lower electronic states, and single points in r²SCAN, PBEsol and RPBE, in our DFT code, 7 runs (107 to 108 atoms): 32 to 92 s each on one H200.", "a search for paths on the learned potential PET-MAD-S 1.6, 4 runs (107 atoms): 96 to 739 s each on 4 vCPUs (AMD EPYC, Intel Xeon).", "r²SCAN relaxations and elastic bands in our DFT code, for a hop into a vacancy, 4 runs (107 atoms): 154 to 1,143 s each on 16 vCPUs (AMD EPYC, AMD EPYC 9755).", "searches for lower electronic states, and single points in r²SCAN, PBEsol and RPBE, in our DFT code, 7 runs (107 to 108 atoms): 625 to 5,555 s each on 16 vCPUs (AMD EPYC, AMD EPYC 9755, AMD EPYC 9R45, Intel Xeon, Intel Xeon 6975P-C, Intel Xeon Platinum 8175M).", "r²SCAN relaxations in our DFT code, of a guest on the host's site, 4 runs (108 atoms): 116 to 258 s each on 8 vCPUs (AMD EPYC, Intel Xeon).", "searches for lower electronic states, and single points in r²SCAN, PBEsol and RPBE, in our DFT code (107 atoms): 35 s on one H100.", "r²SCAN relaxation of an element's crystal in our DFT code, 2 runs (1 to 4 atoms): 9 to 27 s each on 8 vCPUs (AMD EPYC).", "PBEsol relaxation of an element's crystal in our DFT code, 2 runs (1 to 4 atoms): 7 to 21 s each on 8 vCPUs (AMD EPYC).", "RPBE relaxation of an element's crystal in our DFT code, 2 runs (1 to 4 atoms): 8 to 36 s each on 8 vCPUs (AMD EPYC)."]}